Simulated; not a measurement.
{"formula": "ZnSnP2", "space_group": "P-4m2", "property": "surface energy and band edges", "of": {"face": "(0 0 1)", "termination": "half a plane of Zn, with P at 1.28 Å beneath it as cut"}, "method": {"name": "r²SCAN on a slab, with HSE06 for the band edges that are marked so", "program": "dft", "known_error": "In our tests on ten faces, ionisation energies were on average 0.4 eV off in HSE06 and 0.8 in r²SCAN, and up to 1.1 and 1.7 too low (MgO), and seven faces' affinities 0.3 and 0.4 eV off on average, and up to 0.9 and 1.2; the surface energy is untested."}, "notes": ["The cut leaves half of one plane on each side, and a face that ends in a whole plane can have very different values.", "The cut breaks 12.5 Zn–P (2.38 Å) bonds per nm², for the two new faces together.", "The slab is bare and stoichiometric. A learned potential (PET-OMat) chose its cut and starting positions, from which r²SCAN relaxed it, with its middle held. A reconstruction may have been missed.", "The values leave out spin–orbit coupling."], "caution": "Some of these results are doubtful; see the notes after them.", "structure": {"cell": {"a": 4.004, "c": 5.634}, "sites": [["Zn", "1a", 0, 0, 0], ["Sn", "1c", 0.5, 0.5, 0.5], ["P", "2g", 0, 0.5, 0.2269]], "relaxed_in": "r²SCAN", "starting_structure": "a calculated one from the Alexandria database", "slab": {"atoms": 32, "thickness_A": 22.5, "surface_cell": {"a": 5.66, "b": 5.66, "gamma": 90.0}}}, "values": {"surface_energy_J_per_m2": 0.73, "ionisation_energy_eV": 4.83, "electron_affinity_eV": 3.97, "ionisation_energy_hse06_eV": 5.04, "electron_affinity_hse06_eV": 3.74, "gap_at_face_eV": 0.86, "tensile_surface_stress_averaged_over_directions_N_per_m": 0.1, "outer_atoms_move_out_from_slab_middle_A": {"Zn": -1.0}}, "measured": ["Measured on ZnSnP2 (chalcopyrite, I-42d): electron affinity 4.25 eV.", "Measured on ZnSnP2 (I-42d): ionisation energy 5.2 eV."], "ground_state": {"method": "r²SCAN", "program": "dft", "energy_above_hull_meV_per_atom": 0, "magnetic_order": "none"}, "notes_on_the_results": {"notes": ["Relaxing moves Zn atoms by up to 1.0 Å, so the values are of a face that has rearranged, and may no longer end as it was cut.", "The remaining notes are on the crystal's structure and ground state.", "At its size, the gap in r²SCAN is typically 20 to 40% too narrow, by our tests, and can be under half the real one."]}, "run_times": {"this_property": ["The learned potential PET-OMat, first guess at the structure, which DFT may not use (4 atoms): 8 s on 4 vCPUs (Intel Xeon).", "The learned potential PET-OMat, screening and relaxations of candidate slabs, 4 runs (at most 128 atoms): from 31 s (1 face) to 3.4 min (12 faces) on 16 vCPUs (AMD EPYC), summing to 5.4 min.", "r²SCAN relaxation in a fixed cell, 9 runs (cell with vacuum): from 13 s (16 atoms, 24 k-points, 6 steps) to 48 s (64 atoms, 8 k-points, 4 steps) on 16 vCPUs (AMD EPYC), summing to 4.2 min.", "r²SCAN single point, 15 runs: from 7 s (8 atoms, 150 k-points) to 39 s (4 atoms, 2,240 k-points) on 4 vCPUs (AMD EPYC), summing to 5.5 min.", "r²SCAN single point, 12 runs (cell with vacuum): from 14 s (24 atoms, 35 k-points) to 86 s (32 atoms, 100 k-points) on 16 vCPUs (AMD EPYC), summing to 7.0 min.", "r²SCAN single point with band energies, 3 runs (cell with vacuum): from 26 s (32 atoms, 25 k-points, bands at 17 k-points) to 78 s (48 atoms, 20 k-points, bands at 29 k-points) on 16 vCPUs (AMD EPYC), summing to 3.0 min.", "r²SCAN single point with band energies (4 atoms, 245 k-points, bands at 1 k-point): 6 s on 4 vCPUs (AMD EPYC).", "HSE06 single point with band energies (4 atoms, 245 k-points, bands at 2 k-points): 12 s on 16 vCPUs (AMD EPYC).", "HSE06 single point, 4 runs (cell with vacuum): from 24 s (24 atoms, 9 k-points) to 2.1 min (48 atoms, 6 k-points) on 16 vCPUs (AMD EPYC), summing to 4.2 min.", "Together these used 6.8 vCPU-hours.", "These runs were for 6 cuts of its faces together."]}}